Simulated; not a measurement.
{"formula": "Ba3Ge6O9N4", "space_group": "P3", "property": "refractive index and optical absorption", "method": {"name": "r²SCAN by independent particles, moved to HSE06's gap, without excitons, local fields, phonons or spin–orbit coupling", "program": "dft", "known_error": "In our tests on 54 crystals with direct gaps over 1.2 eV, it missed the refractive index measured below the gap by 3% on average, while Abbe numbers were about a quarter too high, and absorption near the edge was often only half the measured."}, "notes": ["The remaining notes are on the crystal's structure and ground state.", "The gap in r²SCAN is typically 20 to 30% too narrow, by our tests."], "structure": {"cell": {"a": 7.54, "c": 6.974}, "sites": [["Ba", "1a", 0, 0, 0], ["Ba", "1b", "1/3", "2/3", 0.1364], ["Ba", "1c", "2/3", "1/3", 0.1728], ["Ge", "3d", 0.037, 0.7818, 0.4745], ["Ge", "3d", 0.4456, 0.0672, 0.6996], ["O", "3d", 0.0043, 0.3745, 0.9327], ["O", "3d", 0.1165, 0.42, 0.5178], ["O", "3d", 0.2935, 0.2886, 0.2378], ["N", "1a", 0, 0, 0.5334], ["N", "3d", 0.4197, 0.2936, 0.6432]], "relaxed_in": "r²SCAN", "starting_structure": "a guess, made by putting other elements into another crystal's structure, and relaxing or resizing it with learned potentials"}, "values": {"refractive_index_at_long_wavelengths": 1.83, "electronic_permittivity": 3.34, "refractive_index_at_589_nm": 1.86, "refractive_index_at_589_nm_by_polarisation": {"across c": 1.85, "along c": 1.86}, "birefringence_at_long_wavelengths": 0.011, "birefringence_at_589_nm": 0.011, "abbe_number": 43, "onset_of_direct_absorption_at_1_per_μm_eV": 5.29, "onset_above_band_gap_eV": 0.53, "onset_of_direct_absorption_at_10_per_μm_eV": 5.84, "direct_absorption_at_589_nm_per_μm": 0, "efficiency_of_an_ideal_solar_cell_0.5_μm_thick_by_direct_absorption_percent": 0.0}, "ground_state": {"method": "r²SCAN", "program": "dft", "energy_above_hull_meV_per_atom": 1, "magnetic_order": "none"}, "notes_on_the_results": {"notes": ["Every transition is moved up by 1.03 eV, which makes the least direct gap 4.87 eV, as in HSE06. The band gap in HSE06 is 4.76 eV, and without phonons nothing is absorbed between the two.", "The transition across r²SCAN's least direct gap, at Γ, is weak: its Kane energy 2|p|²/m is 0.17 eV, as a mean over polarisations (0.26 across c and 0.00 along c). That is summed over the 2 transitions within about 0.03 eV of the lowest. The first transition at that point whose mean Kane energy is 1 eV or more lies 0.43 eV higher.", "Direct absorption that is under 1 per μm, but can still matter in a thick piece, begins at the least direct gap of 4.87 eV.", "The polarisations' onsets lie close together: their spread, from where one reaches 1 per μm to where all do, is 0.01 eV.", "Up to 12 eV, the mean ε₂, smoothed, has peaks of 3.8 at 8.8 eV and 4.3 at 11.3 eV.", "The onsets share the error of HSE06's gap. In our tests on crystals other than halides to which it gave 4 to 6 eV, HSE06 missed 14 measured band gaps by 0.4 eV on average, nearly always too narrow, and 28 edges of absorption by as much, either way."]}, "run_times": {"this_property": ["HSE06 single point with band energies (22 atoms, 18 k-points, bands at 3 k-points): 48 s on 16 vCPUs (AMD EPYC).", "r²SCAN single point with independent-particle optics, 2 runs (22 atoms, 4×4×4 k-mesh): 40 s (1 k-point for the optics, 55 empty bands) and 16 min (86 empty bands) on 4 vCPUs (AMD EPYC).", "Together these used 79 vCPU-minutes."]}}